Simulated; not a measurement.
{"formula": "Y2Mo4O15", "space_group": "P2_1/c", "property": "surface energy and band edges", "of": {"face": "(0 1 1)", "termination": "O, with 2 O at 0.36 Å beneath it as cut"}, "method": {"name": "r²SCAN on a slab, with HSE06 for the band edges that are marked so", "program": "dft", "known_error": "In our tests on ten faces, ionisation energies were on average 0.4 eV off in HSE06 and 0.8 in r²SCAN, and up to 1.1 and 1.7 too low (MgO), and seven faces' affinities 0.3 and 0.4 eV off on average, and up to 0.9 and 1.2; the surface energy is untested."}, "notes": ["The band edges are the crystal's own, and leave out the face's states in the gap.", "The cut breaks 6.3 Y–O (2.26 to 2.31 Å) bonds per nm², for the two new faces together.", "The slab is bare and stoichiometric. A learned potential (PET-OMat) chose its cut and starting positions, from which r²SCAN relaxed it, with its middle held. A reconstruction may have been missed.", "The remaining notes are on the crystal's structure and ground state.", "In a wide-gap oxide of Ti, V, Nb, Ta, Mo or W, the gap in r²SCAN is typically 0 to 15% below the measured edge of absorption, by our tests."], "structure": {"cell": {"a": 6.818, "b": 9.605, "c": 10.587, "beta": 105.27}, "sites": [["Y", "4e", 0.2892, 0.0231, 0.7246], ["Mo", "4e", 0.1196, 0.0962, 0.1551], ["Mo", "4e", 0.4195, 0.7435, 0.9893], ["O", "2a", 0, 0, 0], ["O", "4e", 0.0523, 0.0292, 0.2914], ["O", "4e", 0.1108, 0.2227, 0.6461], ["O", "4e", 0.2557, 0.6352, 0.3843], ["O", "4e", 0.2814, 0.6529, 0.0821], ["O", "4e", 0.3767, 0.0567, 0.1812], ["O", "4e", 0.3802, 0.168, 0.9006], ["O", "4e", 0.4791, 0.1266, 0.6039]], "relaxed_in": "r²SCAN", "starting_structure": "a measured one from the Crystallography Open Database", "slab": {"atoms": 126, "thickness_A": 21.0, "surface_cell": {"a": 6.82, "b": 14.3, "gamma": 78.8}}}, "values": {"surface_energy_J_per_m2": 0.54, "ionisation_energy_eV": 8.14, "electron_affinity_eV": 4.38, "ionisation_energy_hse06_eV": 8.91, "electron_affinity_hse06_eV": 4.11, "gap_at_face_eV": 3.21, "filled_surface_states_above_valence_top_eV": 0.43, "empty_surface_states_below_conduction_bottom_eV": 0.12, "tensile_surface_stress_averaged_over_directions_N_per_m": 0.0, "outer_atoms_move_out_from_slab_middle_A": {"O": -0.02}}, "ground_state": {"method": "r²SCAN", "program": "dft", "energy_above_hull_meV_per_atom": 0, "magnetic_order": "none"}, "run_times": {"this_property": ["The learned potential PET-OMat, first guess at the structure, which DFT may not use (42 atoms): 16 s on 4 vCPUs (AMD EPYC).", "The learned potential PET-OMat, screening and relaxations of candidate slabs, 4 runs: from 3.1 min (at most 128 atoms, 1 face) to 23 min (at most 128 atoms, 13 faces) on 16 vCPUs (AMD EPYC), summing to 38 min.", "r²SCAN relaxation in a fixed cell, 5 runs (cell with vacuum): from 33 s (84 atoms, 6 k-points, 6 steps) to 2.5 min (126 atoms, 6 k-points, 9 steps) on 16 vCPUs (AMD EPYC), summing to 7.6 min.", "r²SCAN relaxation in a fixed cell (84 atoms, 4 k-points, cell with vacuum, 10 steps): 5.3 min on 4 vCPUs (Intel Xeon 6975P-C).", "r²SCAN single point, 3 runs: from 48 s (42 atoms, 24 k-points) to 99 s (84 atoms, 6 k-points, cell with vacuum) on 4 vCPUs, summing to 3.9 min.", "r²SCAN single point, 9 runs: from 6 s (42 atoms, 18 k-points) to 77 s (126 atoms, 6 k-points, cell with vacuum) on 16 vCPUs, summing to 5.2 min.", "r²SCAN single point with band energies, 3 runs (126 atoms, 6 k-points, cell with vacuum): from 1.9 min to 2.9 min (both of those: bands at 17 k-points) on 16 vCPUs, summing to 7.2 min.", "r²SCAN single point with band energies (42 atoms, 12 k-points, bands at 1 k-point): 22 s on 4 vCPUs (AMD EPYC).", "HSE06 single point with band energies (42 atoms, 12 k-points, bands at 2 k-points): 38 s on 32 vCPUs (AMD EPYC).", "HSE06 single point, 3 runs (84 atoms, cell with vacuum): from 15 min (2 k-points) to 97 min (4 k-points) on 32 vCPUs (AMD EPYC), summing to 2.2 h.", "Together these used 88 vCPU-hours.", "These runs were for 3 cuts of its faces together."]}}